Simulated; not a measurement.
{"formula": "RbTl2UCl8", "space_group": "P2/m", "property": "refractive index and optical absorption", "method": {"name": "r²SCAN+rVV10 by independent particles, moved to HSE06's gap, without excitons, local fields, phonons or spin–orbit coupling", "program": "dft", "known_error": "We have no test on magnets, and in our tests on 54 other crystals with direct gaps over 1.2 eV, it missed the refractive index measured below the gap by 3% on average."}, "notes": ["In a magnet one shift for all transitions is crude, and those within an ion's own shell, which colour many such crystals, are missing. With Tl and uranium, spin–orbit coupling could lower the edge by anything from almost nothing to about 1.2 eV, and no value from this spectrum is corrected for that. If p, d or f levels of Tl and uranium form a band edge, spin–orbit coupling mixes them, which can brighten a weak or forbidden transition, though not one that parity forbids. r²SCAN+rVV10 misplaces the f levels of uranium, so the transitions from or to them are unreliable.", "Spin–orbit coupling, which is left out, splits a partly filled f shell, and may change the gap and this spectrum markedly.", "The onsets share the error of HSE06's gap. We have no test on such magnets, and in our tests on four magnetic dioxides of actinides HSE06 missed the measured gap by 0.3 eV on average.", "Coordinates of k are in the reciprocal axes of the conventional cell.", "The remaining notes are on the crystal's structure and ground state.", "A partly filled 5f shell has several states in r²SCAN, and a calculation can end in one that is up to 0.1 eV per atom above the lowest, with another gap and another ranking of the magnetic orders. In our tests against measurement, r²SCAN bound uranium's fluorides and chlorides too strongly, by 0.06 to 0.24 eV per atom, and most at its highest valences.", "The ground state's moments on uranium are the spins alone, without the orbital moments that spin–orbit coupling brings. The real moments on uranium, and their order, may be quite different, or they may vanish.", "r²SCAN puts the filled 5f levels of uranium too high and the empty ones too low, so the real gap may be much wider than r²SCAN's, as it was by 1.5 to 2 eV in our tests of three dioxides.", "r²SCAN+rVV10 can choose the wrong magnetic order, or give one to a crystal that really has none."], "caution": "The crystal's structure or ground state is in some doubt; see the notes after the results.", "values": {"refractive_index_at_long_wavelengths": 1.92, "electronic_permittivity": 3.67, "refractive_index_at_589_nm": 2.03, "refractive_index_at_589_nm_by_polarisation": {"at 7° from a": 1.9, "along b": 1.95, "nearly perpendicular to the ab plane": 2.24}, "birefringence_at_long_wavelengths": 0.109, "birefringence_at_589_nm": 0.338, "abbe_number": null, "onset_of_direct_absorption_at_1_per_μm_eV": 2.0, "onset_above_band_gap_eV": 0.04, "onset_of_direct_absorption_at_10_per_μm_eV": 3.82, "direct_absorption_at_589_nm_per_μm": 5.5, "efficiency_of_an_ideal_solar_cell_0.5_μm_thick_by_direct_absorption_percent": 22.0}, "structure": {"cell": {"a": 5.796, "b": 9.689, "c": 7.308, "beta": 106.59}, "sites": [["Rb", "1a", 0, 0, 0], ["Tl", "2l", 0.5, 0.2242, 0.5], ["U", "1b", 0, 0.5, 0], ["Cl", "2m", 0.5729, 0, 0.2611], ["Cl", "2n", 0.4256, 0.5, 0.2091], ["Cl", "4o", 0.0693, 0.3085, 0.7819]], "relaxed_in": "r²SCAN+rVV10", "starting_structure": "a calculated one from the Alexandria database"}, "ground_state": {"method": "r²SCAN+rVV10", "program": "dft", "energy_above_hull_meV_per_atom": 73, "magnetic_order": "ferromagnetic", "kind_of_order_is_decided_in_this_method": false}, "notes_on_the_results": {"notes": ["Every transition is moved up by 0.78 eV, which makes the least direct gap 1.99 eV, as in HSE06. The band gap in HSE06 is 1.96 eV, and without a phonon or the flip of a spin nothing is absorbed between the two.", "The transition across r²SCAN+rVV10's least direct gap, at the zone-boundary point k = (0.5, 0, −0.5), is forbidden or nearly so: its Kane energy 2|p|²/m is under 0.01 eV. No transition at that point up to 3.0 eV higher has a mean Kane energy of 1 eV.", "The polarisations' onsets lie close together: their spread, from where one reaches 1 per μm to where all do, is 0.06 eV.", "Up to 9 eV, the mean ε₂, smoothed by 0.1 eV, has 5 peaks, of which the lowest in energy and the most prominent are 1.1 at 2.4 eV, 2.2 at 4.0 eV, 2.8 at 5.9 eV and 4.6 at 7.6 eV.", "Light of 589 nm lies above the direct gap, so the index there is the real part of a complex one, which we haven't tested and which can change fast with the wavelength. The mean index doesn't rise from 656 nm to 486, where it is 2.08 and 1.94, so it has no Abbe number.", "Sunlight (AM1.5G) offers 15.4 mA/cm² above the band gap of 1.96 eV, of which a film 500 nm thick on a mirror, with no reflection at its front, absorbs 14.3. With only the radiative loss of a perfect absorber with that gap, a film's efficiency would be 22.0%.", "The remaining notes are on the crystal's structure and ground state.", "The crystal's relaxation moved far from the starting structure.", "The crystal's strongest bonds, judged by their lengths, formed layers before its relaxation, and now form a three-dimensional network.", "The magnetic order is undecided, since the lowest states are too close to rank with confidence."]}, "run_times": {"this_property": ["HSE06 single point with band energies, 2 runs (12 atoms, 24 k-points, bands at 6 k-points, spin-polarised): 4.2 to 5.8 min each on 16 vCPUs (Intel Xeon).", "PBEsol+U single point, 2 runs (12 atoms, 6 k-points, spin-polarised): 14 to 29 s each on 4 vCPUs (Intel Xeon).", "PBEsol+U search for the lowest filling of the orbitals (12 atoms, 6 k-points, spin-polarised, light settings): 3.0 min on 4 vCPUs (Intel Xeon).", "r²SCAN+rVV10 single point with independent-particle optics, 2 runs (12 atoms, 96 k-points, spin-polarised): 56 s (1 k-point for the optics, 32 empty bands) and 13 min (80 empty bands, k·p interpolation between the k-points) on 16 vCPUs (Intel Xeon).", "Together these used 6.6 vCPU-hours."]}}